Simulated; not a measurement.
{"formula": "Co3IrSe8", "space_group": "C2/m", "property": "electric field gradients and quadrupole couplings", "method": {"name": "r²SCAN+rVV10", "program": "dft", "known_error": "These runs use's own PAW data, which differ from the ground state's."}, "notes": ["The gradients are for atoms at rest. Vzz is the tensor's principal value of largest size. A coupling is the size of eQVzz/h, for the isotope's tabulated quadrupole moment Q (Stone, IAEA, INDC(NDS)-0833, 2021). A site's number counts its element's sites in the structure's order.", "Spin–orbit coupling is left out, which can move the gradients at and beside Ir. In our tests it moved some heavy elements' by next to nothing, and Bi's in Bi₂Se₃ by over half."], "caution": "Some of these results are doubtful; see the notes after them.", "structure": {"cell": {"a": 10.288, "b": 7.029, "c": 7.972, "beta": 130.39}, "sites": [["Co", "2a", 0, 0, 0], ["Co", "4f", 0.25, 0.25, 0.5], ["Ir", "2b", 0, 0.5, 0], ["Se", "4i", 0.0471, 0, 0.3329], ["Se", "4i", 0.4511, 0, 0.6553], ["Se", "8j", 0.2116, 0.2414, 0.1727]], "relaxed_in": "r²SCAN+rVV10", "starting_structure": "a calculated one from the Alexandria database"}, "values": {"sites": {"Co1": {"Vzz_1e21_V_per_m2": 2.53, "asymmetry": 0.2, "isotope": "59Co", "quadrupole_coupling_size_MHz": 25.7, "highest_NQR_line_MHz": 5.48}, "Co2": {"Vzz_1e21_V_per_m2": 2.54, "asymmetry": 0.24, "isotope": "59Co", "quadrupole_coupling_size_MHz": 25.8, "highest_NQR_line_MHz": 5.49}, "Ir": {"Vzz_1e21_V_per_m2": 1.54, "asymmetry": 0.68, "Vzz_axis": "at 64° to its shortest bond (to Se)", "isotope": "191Ir", "quadrupole_coupling_size_MHz": 30.4, "highest_NQR_line_MHz": 16.4}, "Se1": {"Vzz_1e21_V_per_m2": 1.35, "asymmetry": 0.05}, "Se2": {"Vzz_1e21_V_per_m2": -3.54, "asymmetry": 0.91}, "Se3": {"Vzz_1e21_V_per_m2": 3.12, "asymmetry": 0.43}}}, "ground_state": {"method": "r²SCAN+rVV10", "program": "dft", "energy_above_hull_meV_per_atom": 75, "magnetic_order": "none"}, "notes_on_the_results": {"notes": ["At Ir, a coarser mesh of k-points changes the gradient by 17%.", "By Löwdin's projections in the DFT code, Ir's d orbitals hold 7.88 electrons, and dxy + dx²−y² − (dxz + dyz)/2 − dz² is −0.02, with z along the axis of Vzz. These counts move charge from anions to cations, so they compare only between sites with like neighbours, and to about 0.03 electron. A positive imbalance makes Vzz more positive, but uneven p orbitals, which aren't counted, often outweigh it.", "The gradient at Ir is less sure than the known error says.", "At Co1, Co2, Se1, Se2 and Se3, a coarser mesh of k-points may change the gradient by up to a quarter, or by 0.04 × 10²¹ V/m² where it is small.", "Where the asymmetry is near 1, Vzz's sign and axis say little."]}, "run_times": {"this_property": ["r²SCAN+rVV10 single point with electric field gradients (12 atoms, 900 k-points): 33 s on 16 vCPUs (Intel Xeon).", "r²SCAN+rVV10 single point with electric field gradients on a coarser k-mesh as a check (12 atoms, 392 k-points): 2.5 min on 4 vCPUs (Intel Xeon).", "r²SCAN+rVV10 single point (12 atoms, 392 k-points): 26 s on 16 vCPUs (Intel Xeon).", "Together these used 26 vCPU-minutes."]}}